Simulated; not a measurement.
{"formula": "Zn2P2O7", "space_group": "C2/m", "property": "relaxed structure and formation energy", "method": {"name": "r²SCAN", "program": "dft", "known_error": "On oxides and halides in our tests, it missed measured formation enthalpies by 0.07 eV per atom and volumes by 1% on average. Its competing phases and elements may have used any of our builds. Put on one zero, their energies agreed within 0.13 meV per atom in nine of ten, but about one magnetic run in fifty ended in another state."}, "notes": ["A learned potential took the relaxation's first steps, and DFT finished it. No distortion of lower symmetry was looked for, except any that an order of spins or orbitals brings, so the crystal may be unstable against one.", "The hull is built from a list of measured and predicted phases of these elements, in the same method. Most of those were relaxed by a learned potential and then loosely by DFT, which in a few left the potential's cell as it was.", "A label such as O1 counts that element's sites, in the structure's order.", "The formation energy is relative to hcp Zn, black P (measured enthalpies usually start from red P or else from white P, which lies higher) and O₂ molecules.", "A real form can lie above another if it is made at high pressure or temperature. DFT can also misrank two forms, as r²SCAN puts rutile above anatase, and hcp Co above bcc.", "The gap in r²SCAN is typically 20 to 30% too narrow, by our tests."], "structure": {"cell": {"a": 6.564, "b": 8.264, "c": 4.512, "beta": 104.86}, "sites": [["Zn", "4g", 0, 0.3094, 0], ["P", "4i", 0.2157, 0, 0.4071], ["O", "2c", 0, 0, 0.5], ["O", "4i", 0.382, 0, 0.7136], ["O", "8j", 0.2224, 0.153, 0.222]], "relaxed_in": "r²SCAN", "before_relaxation": {"source": "a calculated one from the Materials Project", "space_group": "C2/m", "cell": {"a": 6.653, "b": 8.389, "c": 4.558, "beta": 104.75}, "sites": [["Zn", "4g", 0, 0.3093, 0], ["P", "4i", 0.2145, 0, 0.4071], ["O", "2c", 0, 0, 0.5], ["O", "4i", 0.3801, 0, 0.7128], ["O", "8j", 0.2219, 0.1521, 0.2229]]}}, "values": {"formation_energy_eV_per_atom": -2.178, "energy_above_hull_meV_per_atom": 10, "cohesive_energy_eV_per_atom": 4.87, "band_gap_eV": 4.56, "gap_is_direct": false, "least_direct_gap_eV": 5.13, "density_g_per_cm3": 4.28, "volume_Å3_per_atom": 10.75, "magnetic_order": "none", "dimensions_of_bonding": 3, "is_polar": false, "nearest_neighbours_Å": {"P–O": 1.52, "Zn–O": 2.01}, "neighbours": {"Zn": "6 O (2 at 2.01, 2 at 2.06 and 2 at 2.31 Å)", "P": "4 O (2 at 1.52, 1 at 1.53 and 1 at 1.58 Å)", "O1": "2 P at 1.58 Å (180° apart)", "O2": "1 P at 1.53 Å and 2 Zn at 2.06 Å", "O3": "1 P at 1.52 Å and 2 Zn at 2.01 and 2.31 Å"}, "shortest_distances_of_other_pairs_Å": {"Zn–Zn": 3.15}, "lowest_mixture_of_other_formulas": [{"formula": "Zn3(PO4)2", "space_group": "C2/c", "share_of_atoms": 0.591, "formation_energy_eV_per_atom": -2.133, "structure_is_from": "the Materials Project"}, {"formula": "ZnP2O6", "space_group": "C2/c", "share_of_atoms": 0.409, "formation_energy_eV_per_atom": -2.219, "structure_is_from": "the Materials Project"}], "energy_above_that_mixture_meV_per_atom": -9}, "measured": ["Measured on Zn2P2O7 (α, C2/c): density 4.1 g/cm³ (directly measured density).", "Measured on Zn2P2O7 (α, C2/c): density 4.13 g/cm³ (single crystal, X-ray density, X-ray diffraction).", "Measured on Zn2P2O7 (C2/c): formation enthalpy -600 kcal/mol (single crystal, 298.15 K).", "Measured on Zn2P2O7 (C2/c): volume 10.96 Å³/atom (diffraction).", "Measured on Zn2P2O7 (C2/c): volume 11.02 Å³/atom (350 K, diffraction)."], "notes_on_the_results": {"notes": ["Through its 6 O, Zn shares edges with 3 Zn, and corners with 6 P. Through its 4 O, P shares corners with 6 Zn and 1 P (P–O–P 180°).", "The crystal lies 10 meV per atom above another structure of this formula, one from the Materials Project in space group Pbcm. That structure has a formation energy of −2.188 eV per atom and 12.3 Å³ per atom, and is listed with 88 atoms in its primitive cell. On its own mesh of k-points, that structure's gap is 4.6 eV in r²SCAN.", "Another structure of this formula, a measured one (COD 2310787) in space group C2/c, lies 7 meV per atom below the crystal.", "The relaxed crystal is itself among the listed phases, one from the Materials Project, and the Materials Project or the COD lists a sample in its space group.", "No moments survive from a start with parallel spins.", "The band gap is indirect, from the zone-boundary point k = (0, 0, 0.5) to Γ. The least direct gap lies at Γ. Here k is in the reciprocal axes of the conventional cell."]}, "run_times": {"relaxation_and_ground_state": ["r²SCAN single point, 2 runs (11 atoms): 10 s (80 k-points, spin-polarised) and 18 s (324 k-points) on 4 vCPUs (AMD EPYC).", "r²SCAN relaxation (11 atoms, 80 k-points, 6 steps): 11 s on 4 vCPUs (AMD EPYC).", "r²SCAN single point with band energies (11 atoms, 80 k-points, bands at 173 k-points): 6 s on 16 vCPUs (AMD EPYC).", "r²SCAN single point with band energies (11 atoms, 80 k-points, bands at 20 k-points): 7 s on 4 vCPUs (AMD EPYC).", "Together these used 4.7 vCPU-minutes."]}}